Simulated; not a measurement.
{"formula": "Ti2FeIn", "space_group": "P4/mmm", "property": "Bader charges", "method": {"name": "r²SCAN, with Bader's analysis of the density", "program": "our DFT code", "known_error": "In our tests on over 100 crystals, our DFT code's and VASP's mean charges of an element differed by 0.01 e in the median, and by about 0.3 e at most, in perchlorates, where our DFT code's match a calculation with all the electrons."}, "notes": ["A Bader charge is not an oxidation state: in a salt it's usually smaller, and in an alloy it also counts how the atoms share the space.", "Our own script averages the atoms' charges, and gives any maximum of the density on a bond between two like atoms of a non-metal or metalloid to those atoms.", "Electrons between the atoms, as in an electride, count as an atom's unless the density has a maximum there.", "The remaining notes are on the crystal's structure and ground state.", "r²SCAN puts the magnetic metals Cr, Fe and Co too low in energy beside many of their compounds, so one that has been made can seem unstable, most of all where that element is among its competing phases.", "r²SCAN can give a metal moments that are too large, or that the real one lacks, and can choose the wrong order."], "caution": "The crystal's structure or ground state is in some doubt; see the notes after the results.", "structure": {"cell": {"a": 3.151, "c": 6.631}, "sites": [["Ti", "2g", 0, 0, 0.2074], ["Fe", "1c", 0.5, 0.5, 0], ["In", "1d", 0.5, 0.5, 0.5]], "relaxed_in": "r²SCAN", "starting_structure": "a calculated one from the Alexandria database"}, "values": {"mean_charges_e": {"Ti": 1.07, "Fe": -1.23, "In": -0.91}, "mean_basin_volumes_Å3": {"Ti": 11.8, "Fe": 18.0, "In": 24.3}}, "ground_state": {"method": "r²SCAN", "program": "our DFT code", "energy_above_hull_meV_per_atom": 20, "magnetic_order": "antiferromagnetic"}, "notes_on_the_results": {"notes": ["The remaining notes are on the crystal's structure and ground state.", "The crystal's relaxation moved far from the starting structure."]}, "run_times": {"this_property": ["Our DFT code, r²SCAN single point with Bader charges (8 atoms, 1,734 k-points, spin-polarised): 18 s on 16 vCPUs (AMD EPYC)."]}}